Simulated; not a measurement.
{"formula": "ZrTiF6", "space_group": "R-3m", "property": "electric field gradients and quadrupole couplings", "method": {"name": "r²SCAN+U (U = 1.4 eV on Ti)", "program": "dft", "known_error": "In our tests on 74 crystals, none a known magnet or with a U, 83 quadrupole couplings lay typically 10% from the measured ones, but small ones can be far off, and in four salts with nearly degenerate d orbitals Fe's Mössbauer splittings were mostly 1.6 to 3 times too large."}, "notes": ["The gradients are for atoms at rest. Vzz is the tensor's principal value of largest size. A coupling is the size of eQVzz/h, for the isotope's tabulated quadrupole moment Q (Stone, IAEA, INDC(NDS)-0833, 2021).", "The gradients are those of the magnetic state, whose order, uneven filling of the orbitals or slight distortion can give a site a gradient or an asymmetry that the structure's symmetry forbids. Where it makes a site's atoms differ, the largest is given. An NQR line leaves out the hyperfine field of that order, which would split it.", "The remaining notes are on the crystal's structure and ground state.", "In our tests on five chlorides and bromides, the gap in r²SCAN with a U was up to 1.5 eV too narrow. We have tested no fluoride, whose gap may be several eV too narrow.", "r²SCAN+U can choose the wrong magnetic order, or give one to a crystal that really has none.", "With a U, an order of the d orbitals can distort a crystal far more than it really does."], "caution": "The crystal's structure or ground state is in some doubt; see the notes after the results.", "values": {"sites": {"Zr": {"Vzz_1e21_V_per_m2": 0.37, "asymmetry": 0.15, "isotope": "91Zr", "quadrupole_coupling_size_MHz": 1.56, "highest_NQR_line_MHz": 0.465}, "Ti": {"Vzz_1e21_V_per_m2": 5.45, "asymmetry": 0.08, "isotope": "49Ti", "quadrupole_coupling_size_MHz": 32.6, "highest_NQR_line_MHz": 6.97}, "F": {"Vzz_1e21_V_per_m2": 5.72, "asymmetry": 0.12, "Vzz_axis": "along its bonds to Ti and Zr"}}}, "structure": {"cell": {"a": 5.866, "c": 14.2}, "sites": [["Zr", "3a", 0, 0, 0], ["Ti", "3b", 0, 0, 0.5], ["F", "18h", 0.1622, 0.8378, 0.082]], "relaxed_in": "r²SCAN+U (U = 1.4 eV on Ti)", "starting_structure": "a measured one from the Crystallography Open Database"}, "ground_state": {"method": "r²SCAN+U", "program": "dft", "energy_above_hull_meV_per_atom": 34, "magnetic_order": "antiferromagnetic"}, "notes_on_the_results": {"notes": ["By Löwdin's projections, F's p orbital along the axis of Vzz holds 1.82 electrons, and the two across it 1.91 each on average. These counts move charge from anions to cations, so they compare only between sites with like neighbours, and to about 0.03 electron. So small an imbalance says little about the gradient.", "The remaining notes are on the crystal's structure and ground state.", "The crystal's structure is within 0.1 Å of space group Fm-3m.", "The crystal's relaxation began in space group Fm-3m with 8 atoms in the primitive cell, and didn't keep that symmetry.", "The electrons with a U may settle in several states, and this is the lowest that a search found in this cell."]}, "run_times": {"this_property": ["r²SCAN+U single point with electric field gradients (16 atoms, 216 k-points, spin-polarised): 34 s on 16 vCPUs (AMD EPYC).", "r²SCAN+U single point (16 atoms, 216 k-points, spin-polarised): 63 s on 16 vCPUs (AMD EPYC).", "Together these used 26 vCPU-minutes."]}}